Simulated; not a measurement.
{"formula": "Ti6FeIr", "space_group": "I4/mmm", "property": "altermagnetism and spin splitting", "method": {"name": "r²SCAN", "program": "dft", "known_error": "Its classing of a given order agreed with a second analysis for all 137 antiferromagnets in our tests, so it is as sure as the calculated order and structure."}, "notes": ["The values leave out spin–orbit coupling.", "The remaining notes are on the crystal's structure and ground state.", "r²SCAN puts the magnetic metals Cr, Fe and Co too low in energy beside many of their compounds, so one that has been made can seem unstable, most of all where that element is among its competing phases.", "r²SCAN can give a metal moments that are too large, or that the real one lacks, and can choose the wrong order."], "caution": "The crystal's structure or ground state is in some doubt; see the notes after the results.", "values": {"is_altermagnet": false, "largest_spin_moment_within_a_sphere_μB": 1.77}, "structure": {"cell": {"a": 4.33, "c": 13.361}, "sites": [["Ti", "4e", 0, 0, 0.2482], ["Ti", "8g", 0, 0.5, 0.1129], ["Fe", "2a", 0, 0, 0], ["Ir", "2b", 0, 0, 0.5]], "relaxed_in": "r²SCAN", "starting_structure": "a calculated one from the Alexandria database"}, "ground_state": {"method": "r²SCAN", "program": "dft", "energy_above_hull_meV_per_atom": 61, "magnetic_order": "antiferromagnetic"}, "notes_on_the_results": {"notes": ["In the calculated order, spins are parallel out to 6.12 Å, and opposed in half of the Fe–Fe pairs at 7.35 Å and in none at 8.66 Å. The real crystal's pattern can be another.", "It isn't an altermagnet, since a translation takes one spin's atoms to the other's, which makes the two spins' bands the same at every k-point. None of the orders that were searched is one.", "The remaining notes are on the crystal's structure and ground state.", "In its magnetic order, a distortion shifts atoms by up to 0.02 Å, which is averaged out in the structure that is given."]}}